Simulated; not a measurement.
{"formula": "SrNiGe", "space_group": "P2_13", "property": "electric field gradients and quadrupole couplings", "method": {"name": "r²SCAN", "program": "our DFT code", "known_error": "In our tests on 74 crystals, 83 quadrupole couplings of various elements lay typically 10% from the measured ones, and within 25% four times in five, though small ones can be far off."}, "notes": ["The gradients are for atoms at rest. Vzz is the tensor's principal value of largest size. A coupling is the size of eQVzz/h, for the isotope's tabulated quadrupole moment Q (Stone, IAEA, INDC(NDS)-0833, 2021).", "The gradient at Ni is less sure than the known error says. In our repeats of gradients over 0.3 × 10²¹ V/m² that passed our other checks, our DFT code's and VASP's sizes differed by over a quarter at 17 of 48 sites of Ni and 12 of 44 of Ir, against 4% of all others."], "caution": "Some of these results are doubtful; see the notes after them.", "values": {"sites": {"Sr": {"Vzz_1e21_V_per_m2": -1.6, "asymmetry": 0.0, "isotope": "87Sr", "quadrupole_coupling_size_MHz": 11.8, "highest_NQR_line_MHz": 1.97}, "Ni": {"Vzz_1e21_V_per_m2": 0.16, "asymmetry": 0.0, "isotope": "61Ni", "quadrupole_coupling_size_MHz": 0.62, "highest_NQR_line_MHz": 0.31}, "Ge": {"Vzz_1e21_V_per_m2": 10.3, "asymmetry": 0.0, "Vzz_axis": "along ⟨111⟩", "isotope": "73Ge", "quadrupole_coupling_size_MHz": 48.8, "highest_NQR_line_MHz": 8.13}}}, "structure": {"cell": {"a": 6.389}, "sites": [["Sr", "4a", 0.1106, 0.1106, 0.1106], ["Ni", "4a", 0.8403, 0.8403, 0.8403], ["Ge", "4a", 0.4072, 0.4072, 0.4072]], "relaxed_in": "r²SCAN", "starting_structure": "a calculated one from the Alexandria database"}, "ground_state": {"method": "r²SCAN", "program": "our DFT code", "energy_above_hull_meV_per_atom": 0, "magnetic_order": "none"}, "notes_on_the_results": {"notes": ["Among the atoms of Ge, Vzz lies along 4 different directions.", "By Löwdin's projections, Ge's p orbital along the axis of Vzz holds 0.99 electrons, and the two across it 1.09 each on average. These counts move charge from anions to cations, so they compare only between sites with like neighbours, and to about 0.03 electron. In our tests an imbalance of under 0.2 electron followed the gradient poorly.", "At Sr and Ni, a coarser mesh of k-points may change the gradient by up to a quarter, or by 0.04 × 10²¹ V/m² where it is small."]}, "run_times": {"this_property": ["Our DFT code, r²SCAN single point with electric field gradients, 2 runs (12 atoms): 19 s (432 k-points) and 60 s (686 k-points) on 4 vCPUs.", "Our DFT code, r²SCAN single point (12 atoms, 432 k-points): 46 s on 4 vCPUs (Intel Xeon).", "Together these used 8.3 vCPU-minutes."]}}